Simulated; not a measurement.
{"formula": "Ti4Rh2N", "space_group": "Fd-3m", "property": "optical response and colour of a metal", "method": {"name": "r²SCAN", "program": "dft", "known_error": "In our tests on 21 metals, its reflectance near 633 nm missed the measured one by 4 percentage points in the median, but by 19 to 28 in copper, TiN and AuAl₂, and in an earlier test by 38 in VN."}, "notes": ["The spectrum is that of independent particles, without local fields or spin–orbit coupling. The free electrons' damping isn't calculated, but taken as 0.1 eV. The transitions between bands are smeared by 0.1 eV, and their lifetimes, which would smooth peaks and dips, are left out.", "A reflectance is a flat surface's at normal incidence, and the colour is that of its mirror reflection in daylight. They and ε are means over polarisations. The film is free-standing and has that mean ε, and the sunlight is AM1.5G. The sphere is far smaller than the wavelength, and a value for a range is a mean over photon energy. The dip is the lowest clear local minimum from 390 to 750 nm, and its place is only rough.", "The lowest plasmon is taken as the first energy at which ε₁ rises through zero with an ε₂ under 2, or under 5 if that zero is sharp. The strongest peak of energy loss can lie far higher. Over 8 eV ε₁ often grazes zero, so the plasmon can be many eV wide, and another zero could have counted. Its energy hasn't been tested against measurement."], "values": {"unscreened_plasma_energy_of_free_electrons_eV": 1.8, "lowest_plasmon_eV": 12.65, "interband_onset_eV": null, "reflectance_percent": {"450 nm": 54, "550 nm": 49, "633 nm": 49, "650 nm": 50}, "permittivity_at_633_nm": {"ε1": 6.5, "ε2": 19}, "dip_in_reflectance": {"wavelength_nm": 570, "reflectance_percent": 49}, "interband_ε2": {"0.5 eV": 64, "0.75 eV": 63, "1 eV": 38, "1.25 eV": 29, "1.5 eV": 27, "2 eV": 19, "3 eV": 27, "5 eV": 11}, "colour_CIELAB": {"L*": 76, "a*": 2, "b*": -4, "C*": 5}, "sunlight_absorbed_by_an_opaque_piece_percent": 44, "daylight_through_a_10_nm_film_percent": 22, "absorption_of_a_small_sphere_in_water_um2_per_um3": {"400 to 700 nm": 9.5, "700 to 1350 nm": 4.8}, "mean_interband_ε2_from_800_to_2500_nm": 42}, "structure": {"origin_choice": 2, "cell": {"a": 11.552}, "sites": [["Ti", "16c", 0, 0, 0], ["Ti", "48f", 0.4439, 0.125, 0.125], ["Rh", "32e", 0.214, 0.214, 0.214], ["N", "16d", 0.5, 0.5, 0.5]], "relaxed_in": "r²SCAN", "starting_structure": "a guess, made by putting other elements into another crystal's structure, and relaxing or resizing it with learned potentials"}, "ground_state": {"method": "r²SCAN", "program": "dft", "energy_above_hull_meV_per_atom": 10, "magnetic_order": "none"}, "notes_on_the_results": {"notes": ["The mean ε₁ first rises through zero at 0.46 eV, but with an ε₂ of 69 that is too damped to count as a plasmon. The lowest zero that is sharp, or has little loss, is the plasmon at 12.65 eV.", "Up to 8 eV, the mean ε₂ of the transitions between bands has a local peak of 27 at 2.9 eV. It is already over 1 at 0.3 eV, the lowest energy that is looked at, so no onset is given. A clear window, in which it stays under 1 just above the plasmon, is looked for only where the plasmon lies under 5 eV.", "The absorption of a small sphere of it in water has no strong, clear peak between 0.5 and 5 eV, but rises to 50 μm² per μm³ by 5 eV. The sphere's plasmon needs ε₁ near −3.5 and a small ε₂."]}, "run_times": {"this_property": ["r²SCAN single point with independent-particle optics (28 atoms, 6×6×6 k-mesh, 415 bands, k·p interpolation between the k-points): 6.1 min on 4 vCPUs (Intel Xeon)."]}}